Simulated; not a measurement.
{"property": "capture of carriers at a defect's level", "host": "β-Si₃N₄", "formula": "Si3N4", "space_group": "P6_3/m", "defect": "C on a site of Si next to an interstitial H", "symbol": "C_Si–H_i", "level": "(-1/-2)", "series": ["Capture at the levels of C_Si–H_i in β-Si₃N₄", "Capture at the (-1/-2) level of C_Si in β-Si₃N₄, alone and with a neighbouring defect", "Capture at the (-1/-2) level of H_i in β-Si₃N₄, alone and with a neighbouring defect"], "method": "Every value is calculated by DFT, and not measured, in our plane-wave PAW DFT code. Each is under its method's name: the screened hybrid HSE06; DD-r²SCAN, which is r²SCAN with a share of 1/ε∞ = 0.248 of unscreened exact exchange; the middle-range hybrid HISS; or plain r²SCAN, whose gap is too narrow. The cell has 168 sites, on r²SCAN's lattice, with one mean-value k-point and smooth cutoffs centred on 480 eV (HSE06 and HISS) and 510 eV (DD-r²SCAN and r²SCAN). Each charge's start came from a search of many sites, shapes and spins in r²SCAN and HSE06, on an earlier build. HSE06 relaxed those starts. To find two states that a downhill path joins, one charge's structure is then given the other charge and relaxed. Each method relaxed both states at those spins, and followed each along the line through the minima, with closed shells kept unpolarised. Lower electronic states were searched for at both minima's structures, and not at the other points. The points take a looser SCF tolerance than the default, which moved a test's energy by under 0.2 meV. Where the carrier leaves its orbital on the defect, the difference of the two curves is extended as a straight line. Levels have Kumagai and Oba's correction (Phys. Rev. B 89, 195205), and count from that method's own band edges. The ions beyond the cell are added, as a second vibration that a point charge displaces, to the relaxation energies, Huang–Rhys factors, light, barriers and cross-sections. Cross-sections follow Alkauskas, Yan and Van de Walle (Phys. Rev. B 90, 075202), on each method's anharmonic curves. All take HSE06's electron–phonon coupling with the bands within 26 meV of the edge, uncorrected for the cell's charge, and a point charge's Sommerfeld factor at HSE06's harmonic mean mass. That analysis is by our own code. There is no spin–orbit coupling, dispersion term, vibrational entropy or narrowing of the gap by vibrations.", "lab_check": {"result": "This kind missed most of the marks that were set before it was compared with measurements. Only its levels passed. The figures are HSE06's, mostly for Si, Ge and GaN, and no gate oxide or silicon nitride was checked.", "levels": "Passed in HSE06 and DD-r²SCAN, and missed in the other two. 55 of 57 were found, and missed by 0.13 eV on average (10% of the gap), and by up to 0.67. DD-r²SCAN's missed by 0.13, HISS's by 0.18 and r²SCAN's by 0.28. Differences within a host missed by 0.14 eV, which is 90% of their mean size, though those over 0.2 eV had the right sign in 93% of pairs. The only three in oxides (Ga₂O₃ and ZnO) were all about 0.4 eV too shallow (34 to 71% of their depth). HSE06's gaps of GaN and AlN are 8% too narrow, and the other hybrids' 5 to 16% too wide. Oxides' gaps may be further off.", "relaxation_energies": "Missed. 20 were too large by 0.17 eV on average (53% of the measured mean), as an offset and not a factor, and the other hybrids' were larger still. In GaN about 0.07 eV of that comes from how the measured ones are defined. Changes within a host were good to 28%, and those over 0.1 eV had the right sign in 96% of pairs. Ten phonon energies were 37% too low, largely as they leave out the ions beyond the cell.", "light": "Missed. All 16 energies were too low, by 0.45 eV on average (17%; DD-r²SCAN's missed by 12% and HISS's by 11%) and by up to 1.3 in ZnO, though changes over 0.2 eV within a host all had the right sign. Ten widths in GaN were within 11% on average, but their order was unreliable.", "cross_sections": "Missed badly. 30 of 44 got a value. The 16 that release under three times their relaxation energy were off by a median factor of 10, and by up to 10⁵. The other 14 were off by a median factor of about 6,000, and by up to 10¹⁰ or more, nearly all too low, as were all 7 at attractive centres.", "barriers": "Missed. The cross-sections' own had a value for only 11, which missed by 0.02 eV on average, or as much as their size. Of the 16 classical barriers on the curves, 8 were under 0.1 eV, and the rest were 0.12 to 2.3 eV. So a high barrier or a small cross-section here doesn't show that the real capture is slow."}, "known_error": "A random sample, of 69 levels of 25 defects, was repeated in HSE06 in a cell about twice as large, at one k-point. In gaps over 2 eV the levels moved by 0.3% of the gap on average, the relaxation energies by 1.5% of their mean and the barriers by 5% of theirs. In narrower gaps those were 1.3%, 7% and 27%, the last mostly in a few cases. Cross-sections typically moved under twofold, but at worst by over 10⁵ (in Ge). By the later, fuller set of those repeats, about one in nine distances between the minima, and one in seven Huang–Rhys factors, moved by 10% or more. Searching 26 crossings in all coordinates changed their barriers by about 20% of their mean, and lowered 5 by over 0.1 eV. In a small cell, VASP's HSE06 repeated 172 sums of the two relaxation energies to 0.3% of their mean in the wider gaps, and to 0.5% in the narrower. In one more it ended in another electronic state, and was 55% higher. A barrier that rests on an extended curve is rough. Searching 61 defects again, with three times the random moves, found a lower state at 7 of their 183 stable charges (4%).", "definitions": "Q is the mass-weighted distance along the straight line from the higher charge's minimum (x = 0) to the lower's (x = 1). A charge's relaxation energy is its energy at the other's structure above its own minimum. Its phonon energy is from the cell's curvature along Q about that minimum, and its Huang–Rhys factor counts the phonons in its relaxation. A barrier on the curves is the least classical energy at which the two states meet, with the carrier at its band's edge. Tunnelling or a crossing off the line can make a real activation energy far lower, and a repulsive centre's field adds to it. Marcus's is (released − λ)²/4λ, for the mean relaxation energy λ, where the two are within twofold. A capture is inverted if it releases more than the final charge's relaxation energy. Light's energies are vertical ones, between the level and that band's edge. They're given where they lie in the gap and both charges keep the carrier on the defect, and don't show that it glows. A width is at half height, for a Gaussian. It takes one vibration along the line for all those in the cell, and so is narrower than they would give wherever soft and stiff ones both take part. A cross-section is for direct capture by many phonons alone, into one final structure, and is the coefficient over √(3kT/m), with the density-of-states mass. It leaves out capture through excited or hydrogen-like states, other vibrations, Auger capture and light, so a real one can be far larger. The carrier is taken to be in its band, though many oxides trap holes by themselves. A host's atom between the sites, with an empty site beside it, has sometimes just swung aside by about 1 Å, with its bonds whole. A small v is a vacancy.", "notes_with_values_in_HSE06_unless_they_name_another_method": ["Some of these results are doubtful; see the notes after them."], "band_gap_eV": {"HSE06": 5.77, "DD-r²SCAN": 6.95, "HISS": 6.62, "r²SCAN": 4.99}, "level_above_valence_band_eV": {"HSE06": 4.89, "DD-r²SCAN": 5.24, "HISS": 5.33, "r²SCAN": 4.11}, "distance_between_the_minima_u½Å": {"HSE06": 3.57, "DD-r²SCAN": 3.58, "HISS": 3.63, "r²SCAN": 3.47}, "longest_move_of_an_atom_Å": {"HSE06": 0.64, "DD-r²SCAN": 0.65, "HISS": 0.64, "r²SCAN": 0.64}, "part_of_each_relaxation_energy_from_ions_beyond_the_cell_eV": 0.21, "states": [{"charge": -1, "net_spin_μB": 0, "structure_in_HSE06": "One C lies between the sites, with 1 H at 1.09 Å and 3 N at 1.48 to 1.53 Å. One H lies between the sites, with 1 C at 1.09 Å and 4 N at 2.06 to 2.31 Å. A 4-fold site of Si is empty, 1.07 Å from the C and 2.15 Å from the H. Those two atoms are 1.09 Å apart.", "relaxation_energy_eV": {"HSE06": 2.09, "DD-r²SCAN": 2.07, "HISS": 2.17, "r²SCAN": 1.89}, "phonon_energy_meV": {"HSE06": 91, "DD-r²SCAN": 90, "HISS": 94, "r²SCAN": 85}, "Huang_Rhys_factor": {"HSE06": 22.0, "DD-r²SCAN": 22.0, "HISS": 22.0, "r²SCAN": 21.0}}, {"charge": -2, "net_spin_μB": 1, "structure_in_HSE06": "One C lies between the sites, with 1 H at 1.07 Å and 2 N at 1.42 to 1.43 Å. One H lies between the sites, with 1 C at 1.07 Å and 4 N at 2.12 to 2.48 Å. A 4-fold site of Si is empty, 1.47 Å from the C and 2.16 Å from the H. Those two atoms are 1.07 Å apart.", "relaxation_is_a_rough_one_from_an_extended_curve_in": "HSE06, DD-r²SCAN, HISS and r²SCAN", "relaxation_energy_eV": {"HSE06": 2.21, "DD-r²SCAN": 2.63, "HISS": 2.76, "r²SCAN": 2.13}, "phonon_energy_meV": {"HSE06": 47, "DD-r²SCAN": 48, "HISS": 49, "r²SCAN": 46}, "Huang_Rhys_factor": {"HSE06": 44.0, "DD-r²SCAN": 52.0, "HISS": 54.0, "r²SCAN": 43.0}}], "electron_capture": {"reaction": "C_Si–H_i(-1) + e⁻ → C_Si–H_i(-2)", "centre": "repulsive", "energy_released_eV": {"HSE06": 0.87, "DD-r²SCAN": 1.71, "HISS": 1.3, "r²SCAN": 0.88}, "barrier_rests_on_an_extended_curve_in": "HSE06, DD-r²SCAN, HISS and r²SCAN", "Marcus's_barrier_eV": {"HSE06": 0.19, "DD-r²SCAN": 0.04, "HISS": 0.14, "r²SCAN": 0.16}, "absorbed_light_that_frees_the_carrier_eV": {"HSE06": 2.96, "DD-r²SCAN": 3.78, "HISS": 3.47, "r²SCAN": 2.78}, "direct_multiphonon_cross_section_at_300_K_cm²": {"HSE06": 1.3e-23, "DD-r²SCAN": 1.8e-19, "HISS": 4.5e-23, "r²SCAN": 1.3e-22}, "its_range_among_the_hybrids_in_decades": 4.1, "in_HSE06": {"coupling_eV_per_u½Å": 0.032, "coupling_taken_at": "C_Si–H_i(-2)", "Sommerfeld_factor_at_300_K": 0.0019, "coefficient_at_300_K_cm³_per_s": 1.8e-16, "cross_section_cm²": {"150 K": "under 1e-24", "450 K": 1.9e-21}, "its_activation_energy_near_300_K_eV": 0.35}}, "hole_capture": {"reaction": "C_Si–H_i(-2) + h⁺ → C_Si–H_i(-1)", "centre": "attractive", "energy_released_eV": {"HSE06": 4.89, "DD-r²SCAN": 5.24, "HISS": 5.33, "r²SCAN": 4.11}, "barrier_on_the_curves_eV": {"HSE06": "over 2.5", "DD-r²SCAN": "over 2.5", "HISS": "over 2.5", "r²SCAN": "over 2.5"}, "Marcus's_barrier_eV": {"HSE06": 0.87, "DD-r²SCAN": 0.89, "HISS": 0.83, "r²SCAN": 0.54}, "emitted_light_eV": {"HSE06": 2.8, "DD-r²SCAN": 3.17, "HISS": 3.16, "r²SCAN": 2.21}, "its_width_at_0_K_eV": {"HSE06": 0.53, "DD-r²SCAN": 0.53, "HISS": 0.53, "r²SCAN": 0.52}, "doubts_on_the_cross_section": "An attractive centre often captures much faster through its hydrogen-like states.", "direct_multiphonon_cross_section_at_300_K_cm²": {"HSE06": "under 1e-24", "DD-r²SCAN": "under 1e-24", "HISS": "under 1e-24", "r²SCAN": 1.5e-24}, "in_HSE06": {"coupling_eV_per_u½Å": 0.029, "coupling_taken_at": "C_Si–H_i(-2)", "Sommerfeld_factor_at_300_K": 41.0}}, "agreement_between_methods": {"the_level_lies": {"in the gap's upper half": "HSE06, DD-r²SCAN, HISS and r²SCAN"}, "the_lower_barrier_on_the_curves_is": {"the electron's": "HSE06, DD-r²SCAN, HISS and r²SCAN"}, "the_electron's_capture_is": {"not inverted": "HSE06, DD-r²SCAN, HISS and r²SCAN"}, "the_hole's_capture_is": {"inverted": "HSE06, DD-r²SCAN, HISS and r²SCAN"}, "range_of_λ_among_the_hybrids_as_percent_of_its_mean": 14}, "atoms_in_HSE06": {"orbital_that_takes_the_carrier": "By Löwdin's projections at x = 0.5 and one k-point, which can make like atoms differ, it has 51% on C1 (mostly p), 14% on N3 (mostly p) and 6% on N2 (mostly p), and 2% on the half of the atoms that is furthest from the defect.", "bonds_and_near_distances_that_change_most_Å_from_-1_to_-2": ["N3–C1 1.532 → 2.640", "Si4–N3 1.766 → 1.617", "Si2–N3 1.752 → 1.619", "N2–C1 1.532 → 1.424", "N1–C1 1.476 → 1.425", "Si5–N5 1.753 → 1.704"], "columns": "atom | place at x = 0, in Å from the defect's middle | move to x = 1, in Å | moments at x = 0 and 1, in μB | Bader charges likewise", "nearest_atoms": ["C1 | 0.04 0.01 0.00 | 0.27 -0.27 0.52 | 0.00 0.50 | 0.95 0.69", "H1 | -0.02 -1.08 0.00 | -0.04 -0.01 -0.05 | 0.00 0.03 | 0.02 0.05", "N1 | 1.48 0.33 0.00 | 0.07 -0.02 0.11 | 0.00 0.09 | -1.91 -1.96", "N2 | -0.70 0.39 1.29 | 0.07 -0.07 0.14 | 0.00 0.11 | -1.90 -1.93", "N3 | -0.70 0.39 -1.29 | -0.29 0.21 -0.32 | 0.00 0.02 | -1.90 -2.30", "N4 | 0.20 2.91 0.00 | 0.01 0.00 0.02 | 0.00 0.00 | -2.31 -2.30", "Si1 | -2.22 -0.47 1.43 | 0.02 0.00 -0.02 | 0.00 0.02 | 3.18 3.17", "Si2 | -2.22 -0.47 -1.43 | -0.03 0.06 -0.08 | 0.00 0.00 | 3.18 3.18", "Si3 | 0.01 1.06 2.76 | 0.03 -0.01 0.10 | 0.00 0.03 | 3.17 3.18", "Si4 | 0.01 1.06 -2.76 | -0.09 0.02 -0.10 | 0.00 0.01 | 3.17 3.19", "N5 | -0.82 0.57 -4.27 | 0.00 0.00 -0.14 | 0.00 0.00 | -2.38 -2.40", "Si5 | -0.03 1.07 -5.75 | 0.01 0.00 -0.07 | 0.00 0.00 | 3.18 3.19"]}, "curves_in_HSE06": {"columns": "x | Q in u½Å | the cell's energy in eV above its own minimum, of C_Si–H_i(-1) | of C_Si–H_i(-2). Brackets mark a point that the curve leaves out, as one charge's electrons are changing their state there or before it, and a dash one that wasn't obtained.", "points": ["-0.34 | -1.21 | 2.674 | (4.114)", "-0.27 | -0.97 | 1.452 | (2.890)", "-0.19 | -0.69 | 0.620 | (2.047)", "-0.15 | -0.54 | 0.342 | (1.760)", "0.00 | 0.00 | 0.000 | (1.362)", "0.17 | 0.60 | 0.209 | (1.325)", "0.33 | 1.19 | 0.585 | 1.055", "0.50 | 1.79 | 0.938 | 0.655", "0.67 | 2.38 | 1.231 | 0.316", "0.83 | 2.98 | 1.518 | 0.087", "1.00 | 3.57 | 1.884 | 0.000", "1.22 | 4.35 | 2.605 | 0.177", "1.39 | 4.98 | 3.451 | 0.617", "1.58 | 5.66 | 4.616 | 1.401", "1.79 | 6.38 | 6.122 | 2.584"]}, "host_crystal": {"primitive_cell_Å": ["0.0000 0.0000 -2.9061", "3.8027 -6.5865 0.0000", "-7.6055 0.0000 0.0000"], "supercell_matrix": [[0, 2, 1], [0, 1, -1], [-4, -1, 0]], "nearest_image_Å": 13.2, "means_over_directions_in_r²SCAN": {"optical_permittivity": 4.02, "static_permittivity": 7.75, "mean_longitudinal_optical_phonon_meV": 130}, "masses_of_one_band_and_valley_in_HSE06": {"electron": {"density_of_states": 0.71, "harmonic_mean": 0.47}, "hole": {"density_of_states": 1.0, "harmonic_mean": 0.96}}}, "notes_on_the_results": {"notes_with_values_in_HSE06_unless_they_name_another_method": ["In C_Si–H_i(-1), C has left its site.", "In C_Si–H_i(-2), C has left its site.", "C_Si–H_i(-2) is never the lowest charge (a negative U), by at least 0.37 eV: -1 and -3 are equal at 4.52 eV from the valence band's edge.", "In HSE06, DD-r²SCAN, HISS and r²SCAN the bound on the hole's barrier holds only on this straight line. Two parabolas with the mean relaxation energy would cross at under half that height, so a bent path may be far lower.", "In HSE06, DD-r²SCAN, HISS and r²SCAN an atom moves by over 0.6 Å, so one straight vibration describes the change only roughly.", "In DD-r²SCAN the carrier changes its orbital on the defect between the minima. The curves keep to one orbital, so barriers beyond that change are less sure."]}, "run_times": ["HSE06 relaxation and search for lower electronic states in our DFT code, 3 runs (169 atoms): 20 to 30 s each on one H200.", "HSE06 in our DFT code: both charges' relaxations, the points of both curves, and the searches for lower electronic states (169 atoms): 149 s on one H200.", "HSE06 relaxation of the perfect supercell, and band edges in the primitive cell, in our DFT code (168 atoms): 27 s on one H200.", "HSE06 electron–phonon couplings with the band edges in our DFT code (169 atoms): 86 s on one H200.", "DD-r²SCAN in our DFT code: both charges' relaxations, the points of both curves, and the searches for lower electronic states (169 atoms): 180 s on one H200.", "DD-r²SCAN relaxation of the perfect supercell, and band edges in the primitive cell, in our DFT code (168 atoms): 17 s on one H200.", "HISS in our DFT code: both charges' relaxations, the points of both curves, and the searches for lower electronic states (169 atoms): 248 s on one H200.", "HISS relaxation of the perfect supercell, and band edges in the primitive cell, in our DFT code (168 atoms): 37 s on one H200.", "r²SCAN in our DFT code: both charges' relaxations, the points of both curves, and the searches for lower electronic states (169 atoms): 503 s on 32 vCPUs (AMD EPYC).", "r²SCAN relaxation of the perfect supercell, and band edges in the primitive cell, in our DFT code (168 atoms): 12 s on 32 vCPUs (AMD EPYC)."]}